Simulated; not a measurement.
{"formula": "ZnBeI4", "space_group": "I222", "property": "Bader charges", "method": {"name": "r²SCAN+rVV10, with Bader's analysis of the density", "program": "our DFT code", "known_error": "In our tests on over 100 crystals, our DFT code's and VASP's mean charges of an element differed by 0.01 e in the median, and by about 0.3 e at most, in perchlorates, where our DFT code's match a calculation with all the electrons."}, "notes": ["A Bader charge is not an oxidation state: in a salt it's usually smaller, and in an alloy it also counts how the atoms share the space.", "Our own script averages the atoms' charges, and gives any maximum of the density on a bond between two like atoms of a non-metal or metalloid to those atoms.", "The values leave out spin–orbit coupling.", "The remaining notes are on the crystal's structure and ground state.", "The gap of a halide in r²SCAN+rVV10 is typically 25 to 35% too narrow, by our tests.", "With spin–orbit coupling a gap in r²SCAN+rVV10 is usually too narrow, so it needn't be nearer the real one than the gap without."], "values": {"mean_charges_e": {"Zn": 0.82, "Be": 1.62, "I": -0.61}, "mean_basin_volumes_Å3": {"Zn": 15.4, "Be": 2.7, "I": 49.5}}, "structure": {"cell": {"a": 6.323, "b": 6.067, "c": 11.266}, "sites": [["Zn", "2a", 0, 0, 0], ["Be", "2b", 0.5, 0, 0], ["I", "8k", 0.2285, 0.27, 0.3771]], "relaxed_in": "r²SCAN+rVV10", "starting_structure": "a calculated one from the Open Quantum Materials Database"}, "ground_state": {"method": "r²SCAN+rVV10", "program": "our DFT code", "energy_above_hull_meV_per_atom": 26, "magnetic_order": "none"}, "run_times": {"this_property": ["Our DFT code, r²SCAN+rVV10 single point with Bader charges (6 atoms, 180 k-points): 43 s on 4 vCPUs (Intel Xeon)."]}}